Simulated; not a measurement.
{"formula": "Mg3CdTe4", "space_group": "P-43m", "property": "refractive index and optical absorption", "method": {"name": "r²SCAN+rVV10 by independent particles, moved to HSE06's gap, without excitons, local fields, phonons or spin–orbit coupling", "program": "dft", "known_error": "In our tests on 54 crystals with direct gaps over 1.2 eV, it missed the refractive index measured below the gap by 3% on average, while Abbe numbers were about a quarter too high, and absorption near the edge was often only half the measured."}, "notes": ["The onsets share the error of HSE06's gap. In our tests on 150 semiconductors to which it gave 1 to 4 eV, HSE06 missed the measured gap by 0.3 eV on average, and was up to about 1 eV too narrow in ionic ones.", "The remaining notes are on the crystal's structure and ground state.", "The gap in r²SCAN+rVV10 is typically 20 to 30% too narrow, by our tests.", "With spin–orbit coupling a gap in r²SCAN+rVV10 is usually too narrow, so it needn't be nearer the real one than the gap without."], "caution": "Some of these results are doubtful; see the notes after them.", "structure": {"cell": {"a": 6.458}, "sites": [["Mg", "3c", 0, 0.5, 0.5], ["Cd", "1a", 0, 0, 0], ["Te", "4e", 0.253, 0.253, 0.253]], "relaxed_in": "r²SCAN+rVV10", "starting_structure": "a calculated one from the Alexandria database"}, "values": {"refractive_index_at_long_wavelengths": 2.36, "electronic_permittivity": 5.56, "refractive_index_at_589_nm": 2.53, "abbe_number": 9.4, "onset_of_direct_absorption_at_1_per_μm_eV": 2.78, "onset_above_band_gap_eV": 0.03, "onset_of_direct_absorption_at_10_per_μm_eV": 3.52, "direct_absorption_at_589_nm_per_μm": 0, "efficiency_of_an_ideal_solar_cell_0.5_μm_thick_by_direct_absorption_percent": 7.1}, "ground_state": {"method": "r²SCAN+rVV10", "program": "dft", "energy_above_hull_meV_per_atom": 2, "magnetic_order": "none"}, "notes_on_the_results": {"notes": ["Every transition is moved up by 0.35 eV, which makes the least direct gap 2.76 eV, as in HSE06. That is also its band gap.", "The transition across r²SCAN+rVV10's least direct gap, at Γ, is allowed: its Kane energy 2|p|²/m is 10.29 eV, as a mean over polarisations. That is summed over the 3 transitions within about 0.03 eV of the lowest.", "Up to 10 eV, the mean ε₂, smoothed, has peaks of 15 at 5.5 eV and 9.8 at 6.8 eV.", "Sunlight (AM1.5G) offers 3.5 mA/cm² above the band gap of 2.76 eV, of which a film 500 nm thick on a mirror, with no reflection at its front, absorbs 3.2. With only the radiative loss of a perfect absorber with that gap, a film's efficiency would be 7.1%.", "Spin–orbit coupling, which is left out, narrows the least direct gap by 0.29 eV, and may move the onsets by as much. The Abbe number would be lower, with the edge so near to blue light."]}, "run_times": {"this_property": ["HSE06 single point (8 atoms, 32 k-points): 11 s on 16 vCPUs (AMD EPYC).", "r²SCAN+rVV10 single point with independent-particle optics, 2 runs (8 atoms, 54 k-points): 13 s (1 k-point for the optics, 17 empty bands) and 72 s (47 empty bands) on 4 vCPUs (AMD EPYC).", "Together these used 8.6 vCPU-minutes."]}}